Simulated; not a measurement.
{"formula": "GaAs", "space_group": "F-43m", "property": "point defect", "of": {"defect": "Cr on Ga's site"}, "method": {"name": "r²SCAN supercell at one k-point, searched from several starting structures in PBEsol, corrected for its size, and set against HSE06's band edges, with the energies of the states that are stable or nearly so from a larger supercell of 128 atoms", "program": "VASP 6.6.1, with our DFT code for the band edges and the permittivity, and pydefect 0.10.1 for the correction", "known_error": "Twenty-nine levels of Ti to Cu, nearly all in tetrahedral semiconductors, were 0.2 eV from measured ones on average, but both in gaps of over 3.5 eV were 0.8 too high; formation energies were 0.5 eV off for Schottky and Frenkel pairs, nearly all in halides, and a like calculation of neutral oxygen vacancies was 0.8 eV off; those tests had no larger supercell. This method failed a later check on 3d metals on a host atom's site, though it would have passed without the cases in Ge. It missed 8 of 35 measured levels, and we allowed at most a fifth. With each missed one put at a band edge, it was off by 19% of the gap on average, and a guess of mid-gap by 23%. That leaves out 10 more, which it hadn't been run for. Of the 19 in hosts other than Ge it missed 1, and was off by 10%, against that guess's 24%."}, "notes": ["Where Cr has a partly filled d or f shell, its levels are less sure, since r²SCAN misplaces such a shell.", "Only the nearest neighbours are listed, so longer bonds may be left out."], "caution": "Some of these results are doubtful; see the notes after them.", "values": {"host_band_gap_eV": 1.35, "stable_charges": [1, 0, -1], "transition_levels": [{"charges": "+1/0", "above_valence_band_eV": 0.19, "below_conduction_band_eV": 1.16}, {"charges": "0/-1", "above_valence_band_eV": 0.83, "below_conduction_band_eV": 0.52}], "formation_energy_with_fermi_level_at_valence_band_top_eV": {"+1": 1.12, "0": 1.31, "-1": 2.14, "-2": 3.66}, "formation_energy_with_fermi_level_in_mid_gap_eV": 1.31, "growth_for_these_energies": {"favours_the_defect": "most", "chemical_potentials_from_elements_at_0_K_eV": {"Cr": -0.79, "Ga": -0.89}, "in_equilibrium_with": ["solid CrAs from the Materials Project"]}, "unpaired_electrons": {"+1": 2, "0": 3, "-1": 4}, "capture_of_a_carrier": {"charge_before": -1, "captures": "hole", "zero_phonon_line_eV": 0.83, "relaxation_energy_eV": 0.12, "mean_phonon_energy_meV": 22, "huang_rhys_factor": 5.7, "classical_barrier_to_nonradiative_capture_eV": 1.01, "emission_peak_if_radiative_eV": 0.71, "emission_width_at_300_K_eV": 0.19}}, "measured": ["Measured on GaAs (F-43m): defect level above the valence band 0.5 eV (for Cr, hole trap, donor-like, Cr3+/Cr4+ level of isolated Cr on Ga site, approximate, photocapacitance and DLTS).", "Measured on GaAs (F-43m): defect level above the valence band 0.4 eV (for Cr, donor, substitutional, absorption photoionization).", "Measured on GaAs (F-43m): defect level above the valence band 0.79 eV (for Cr, deep acceptor).", "Measured on GaAs (F-43m): defect level above the valence band 0.69 eV (for Cr, acceptor, Ga site, extrapolated to 0 K, Hall effect and magnetoresistance).", "Measured on GaAs (zincblende, F-43m): defect level above the valence band 0.81 eV (for Cr, acceptor).", "Measured on GaAs (F-43m): defect level below the conduction band 0.8 eV (for Cr, deep acceptor, Hall effect and luminescence).", "Measured on GaAs (F-43m): defect level below the conduction band 0.79 eV (single crystal, for Cr, deep acceptor, compensated, photoconductivity)."], "structure": {"cell": {"a": 5.666}, "sites": [["Ga", "4a", 0, 0, 0], ["As", "4c", 0.25, 0.25, 0.25]], "relaxed_in": "r²SCAN", "starting_structure": "a measured one from the Crystallography Open Database"}, "ground_state": {"method": "r²SCAN", "program": "our DFT code", "energy_above_hull_meV_per_atom": 0, "magnetic_order": "none"}, "notes_on_the_results": {"notes": ["Charges from +3 to −3 were calculated, in a supercell of 54 atoms whose images lie 12.0 Å apart. There, at one mean-value k-point, away from Γ, VASP relaxed 34 defect structures with PBEsol, and then, with r²SCAN, the best at each charge that the defect held. A relaxation stops, often at its first step in the second functional, once it is predicted to gain under 4 meV more in the first or 8 meV in the second, and that gain is counted. One that runs out of steps may have up to 50 meV left. The size correction (after Kumagai and Oba) uses a static permittivity of 13.6.", "Aligned by the mean electrostatic potential, HSE06's valence-band top lies 0.16 eV below r²SCAN's, and its conduction-band bottom 0.25 eV above r²SCAN's, whose gap is 0.94 eV with the supercell's settings. Unless it is said below, a deep level stays put while those edges move, so its depth changes by that edge's shift.", "With r²SCAN, VASP also relaxed the states that are stable or nearly so in a larger supercell, of 128 atoms whose images lie 16.0 Å apart, and corrected them likewise. That changed their energies by −0.09 eV at +1, +0.01 eV at 0, +0.03 eV at −1 and −0.09 eV at −2. The results include those changes, while the structures, the relaxation that follows a capture and any other state's energy are the first cell's. Counting from the valence-band top, the first cell alone gave (+1/0) at 0.08 eV; (0/−1) at 0.81 eV. A still larger cell might move (+1/0) by up to as much again, either way.", "At a charge of +1, with two unpaired electrons and 80% of the atoms' spin on one Cr, it has 4 As at 2.43 Å, where Ga had 4 As at 2.45 Å. At a charge of 0, with three unpaired electrons and 85% of the atoms' spin on one Cr, it has 4 As at 2.45 Å, where Ga had 4 As at 2.45 Å. At a charge of −1, with four unpaired electrons and 89% of the atoms' spin on one Cr, it has 4 As at 2.46 Å, where Ga had 4 As at 2.45 Å.", "At a charge of −1 the defect can capture a hole from the valence-band top, which frees 0.83 eV. The atoms then move, by 2.5 amu^½ Å in mass-weighted distance, and give 0.12 eV to phonons, so the emission peaks at 0.71 eV. Of that relaxation, 0.02 eV is the correction for the cell's size, mostly for the ions' polarisation beyond it. The motion and its forces are only those within the cell. By the forces that set off that motion, the phonons' mean energy is 22 meV, and so the Huang–Rhys factor is 5.7. That makes the band 0.12 eV wide at half its height in the cold, and 0.19 eV at 300 K. The two states' parabolas cross 1.0 eV up, which is the classical barrier to capture without light. Any error in HSE06's gap passes into these energies. Stiff modes rule the phonons' mean energy, so the Huang–Rhys factor is a lower bound. This isn't the light of a transition within Cr's own d or f shells, which wasn't calculated. In our tests in GaN, this method's emission peaks were 0.15 to 0.9 eV too low.", "With the Fermi level at the valence-band top, the formation energy is 3.68 eV at a charge of +3 and 7.65 eV at −3. By these runs those charges are never stable, and in a larger cell the defect may not keep them.", "The remaining notes are on the crystal's structure and ground state.", "At its size, the gap in r²SCAN is typically 20 to 40% too narrow, by our tests, and can be under half the real one."]}, "run_times": {"this_property": ["Our DFT code, r²SCAN single point (2 atoms, 6×6×6 k-mesh): 3 s on 4 vCPUs (AMD EPYC).", "Our DFT code, HSE06 single point with band energies (2 atoms, 7×7×7 k-mesh, bands at 1 k-point): 8 s on 16 vCPUs (AMD EPYC).", "Our DFT code, r²SCAN single point with band energies (2 atoms, 7×7×7 k-mesh, bands at 4 k-points): 4 s on 4 vCPUs (AMD EPYC).", "Our DFT code, r²SCAN DFPT Γ-point phonons, permittivity and Born charges with their ground state (2 atoms, 8×8×8 k-mesh, 8×8×8 k-mesh for the density and further k-points of its own for the field's response): 16 s on 4 vCPUs (Intel Xeon).", "pydefect, finite-size charge corrections, 40 runs: 2 to 4 s each on 4 vCPUs (AMD EPYC), summing to 1.7 min.", "Its runs, timed or not, include those on the perfect crystal, and any on an element, but not those behind its hull of competing phases."]}}